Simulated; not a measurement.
{"formula": "CaMn4O6", "space_group": "P2_1", "property": "electric field gradients and quadrupole couplings", "method": {"name": "r²SCAN+U (U = 1.7 eV on Mn)", "program": "dft", "known_error": "In our tests on 74 crystals, none a known magnet or with a U, 83 quadrupole couplings lay typically 10% from the measured ones, but small ones can be far off, and in four salts with nearly degenerate d orbitals Fe's Mössbauer splittings were mostly 1.6 to 3 times too large."}, "notes": ["The gradients are for atoms at rest. Vzz is the tensor's principal value of largest size. A coupling is the size of eQVzz/h, for the isotope's tabulated quadrupole moment Q (Stone, IAEA, INDC(NDS)-0833, 2021). A site's number counts its element's sites in the structure's order.", "The gradients are those of the magnetic state, whose order, uneven filling of the orbitals or slight distortion can give a site a gradient or an asymmetry that the structure's symmetry forbids. Where it makes a site's atoms differ, the largest is given. An NQR line leaves out the hyperfine field of that order, which would split it.", "The remaining notes are on the crystal's structure and ground state.", "In our tests on oxides, the gap in r²SCAN with a U missed measured ones by 0.5 eV on average, and was about as often too wide as too narrow.", "r²SCAN+U can choose the wrong magnetic order, or give one to a crystal that really has none.", "With a U, an order of the d orbitals can distort a crystal far more than it really does."], "caution": "Some of these results are doubtful; see the notes after them.", "values": {"sites": {"Ca": {"Vzz_1e21_V_per_m2": 3.6, "asymmetry": 0.96, "isotope": "43Ca", "quadrupole_coupling_size_MHz": 3.55, "highest_NQR_line_MHz": 0.685}, "Mn1": {"Vzz_1e21_V_per_m2": 2.98, "asymmetry": 0.57, "Vzz_axis": "at 69° to its shortest bond (to O)", "isotope": "55Mn", "quadrupole_coupling_size_MHz": 23.8, "highest_NQR_line_MHz": 6.75}, "Mn2": {"Vzz_1e21_V_per_m2": -1.85, "asymmetry": 0.86, "Vzz_axis": "towards a neighbouring O", "isotope": "55Mn", "quadrupole_coupling_size_MHz": 14.7, "highest_NQR_line_MHz": 3.99}, "Mn3": {"Vzz_1e21_V_per_m2": 2.73, "asymmetry": 0.88, "Vzz_axis": "at 90° to its shortest bond (to O)", "isotope": "55Mn", "quadrupole_coupling_size_MHz": 21.7, "highest_NQR_line_MHz": 5.86}, "Mn4": {"Vzz_1e21_V_per_m2": -6.08, "asymmetry": 0.4, "Vzz_axis": "towards a neighbouring O", "isotope": "55Mn", "quadrupole_coupling_size_MHz": 48.5, "highest_NQR_line_MHz": 14.1}, "O1": {"Vzz_1e21_V_per_m2": 3.12, "asymmetry": 0.75, "isotope": "17O", "quadrupole_coupling_size_MHz": 1.93, "highest_NQR_line_MHz": 0.532}, "O2": {"Vzz_1e21_V_per_m2": 5.71, "asymmetry": 0.77, "isotope": "17O", "quadrupole_coupling_size_MHz": 3.53, "highest_NQR_line_MHz": 0.971}, "O3": {"Vzz_1e21_V_per_m2": 2.65, "asymmetry": 0.97, "isotope": "17O", "quadrupole_coupling_size_MHz": 1.64, "highest_NQR_line_MHz": 0.435}, "O4": {"Vzz_1e21_V_per_m2": 3.26, "asymmetry": 0.67, "isotope": "17O", "quadrupole_coupling_size_MHz": 2.02, "highest_NQR_line_MHz": 0.564}, "O5": {"Vzz_1e21_V_per_m2": 4.67, "asymmetry": 0.49, "isotope": "17O", "quadrupole_coupling_size_MHz": 2.89, "highest_NQR_line_MHz": 0.83}, "O6": {"Vzz_1e21_V_per_m2": 3.51, "asymmetry": 0.67, "isotope": "17O", "quadrupole_coupling_size_MHz": 2.17, "highest_NQR_line_MHz": 0.606}}}, "structure": {"cell": {"a": 3.133, "b": 15.236, "c": 5.274, "beta": 102.39}, "sites": [["Ca", "2a", 0.2301, 0, 0.3156], ["Mn", "2a", 0.0361, 0.609, 0.1927], ["Mn", "2a", 0.0488, 0.3826, 0.1885], ["Mn", "2a", 0.327, 0.7067, 0.7174], ["Mn", "2a", 0.3664, 0.2937, 0.7341], ["O", "2a", 0.0153, 0.7603, 0.9658], ["O", "2a", 0.141, 0.489, 0.3627], ["O", "2a", 0.2466, 0.8249, 0.5533], ["O", "2a", 0.3612, 0.1686, 0.5502], ["O", "2a", 0.3741, 0.4107, 0.9288], ["O", "2a", 0.4012, 0.6006, 0.8991]], "relaxed_in": "r²SCAN+U (U = 1.7 eV on Mn)", "starting_structure": "a calculated one from the Materials Project"}, "ground_state": {"method": "r²SCAN+U", "program": "dft", "energy_above_hull_meV_per_atom": 34, "magnetic_order": "ferrimagnetic"}, "notes_on_the_results": {"notes": ["By Löwdin's projections, Mn1's d orbitals hold 5.25 electrons, and dxy + dx²−y² − (dxz + dyz)/2 − dz² is +0.02, with z along the axis of Vzz; Mn3's d orbitals hold 5.08 electrons, and dxy + dx²−y² − (dxz + dyz)/2 − dz² is −0.32, with z along the axis of Vzz; Mn4's d orbitals hold 5.23 electrons, and dxy + dx²−y² − (dxz + dyz)/2 − dz² is −0.03, with z along the axis of Vzz. These counts move charge from anions to cations, so they compare only between sites with like neighbours, and to about 0.03 electron. A positive imbalance makes Vzz more positive, but uneven p orbitals, which aren't counted, often outweigh it.", "Where the asymmetry is near 1, Vzz's sign and axis say little.", "The remaining notes are on the crystal's structure and ground state.", "The crystal's relaxation began in space group Cmcm with 22 atoms in the primitive cell, and didn't keep that symmetry.", "Against the structure on which the magnetic orders were first compared, the lowest one's relaxation shifts atoms by up to 0.26 Å.", "The electrons with a U may settle in several states, and this is the lowest that a search found in this cell."]}, "run_times": {"this_property": ["r²SCAN+U single point with electric field gradients (22 atoms, 432 k-points, spin-polarised): 2.9 min on 16 vCPUs (AMD EPYC).", "r²SCAN+U single point (22 atoms, 432 k-points, spin-polarised): 4.0 min on 16 vCPUs (AMD EPYC).", "Together these used 1.8 vCPU-hours."]}}